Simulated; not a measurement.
{"formula": "Ta5Mn4Ru", "space_group": "P4/mmm", "property": "Mössbauer parameters", "of": {"nucleus": "99Ru"}, "method": {"name": "r²SCAN", "program": "dft", "known_error": "In our tests its isomer shifts missed 11 measured ones by 0.06 mm/s on average, of a range of 1.9."}, "notes": ["The parameters are for atoms at rest. Velocities are for the γ ray of 89.4 keV. The coupling is eQVzz, for the excited level's tabulated quadrupole moment Q of +231 mb (Stone, IAEA, INDC(NDS)-0833, 2021).", "The isomer shift is against Ru metal, from the density at the nucleus by a straight line that is fitted to the measured shifts of 11 sites. Four of those are complex ions, which we calculated in salts of our own choice. We haven't compared this nucleus's calculated couplings with measured ones.", "Spin–orbit coupling is left out, which can move the gradients at and beside Ta. In our tests it moved some heavy elements' by next to nothing, and Bi's in Bi₂Se₃ by over half."], "structure": {"cell": {"a": 3.064, "c": 15.372}, "sites": [["Ta", "1a", 0, 0, 0], ["Ta", "2g", 0, 0, 0.1966], ["Ta", "2g", 0, 0, 0.3929], ["Mn", "2h", 0.5, 0.5, 0.099], ["Mn", "2h", 0.5, 0.5, 0.2977], ["Ru", "1d", 0.5, 0.5, 0.5]], "relaxed_in": "r²SCAN", "starting_structure": "a calculated one from the Open Quantum Materials Database"}, "values": {"sites": {"Ru": {"isomer_shift_mm_per_s": 0.02, "quadrupole_coupling_mm_per_s": 0.06, "Vzz_1e21_V_per_m2": 0.73, "asymmetry": 0, "Vzz_axis": "along c"}}}, "ground_state": {"method": "r²SCAN", "program": "dft", "energy_above_hull_meV_per_atom": 2, "magnetic_order": "none"}, "notes_on_the_results": {"notes": ["By Löwdin's projections, Ru's d orbitals hold 7.34 electrons, and dxy + dx²−y² − (dxz + dyz)/2 − dz² is +0.08, with z along the axis of Vzz. These counts move charge from anions to cations, so they compare only between sites with like neighbours, and to about 0.03 electron. A positive imbalance makes Vzz more positive, but uneven p orbitals, which aren't counted, often outweigh it."]}, "run_times": {"this_property": ["r²SCAN single point with electric field gradients (10 atoms, 2,888 k-points): 22 s on 16 vCPUs (AMD EPYC).", "r²SCAN single point with electric field gradients (10 atoms, 1,350 k-points): 39 s on 4 vCPUs (AMD EPYC).", "r²SCAN single point (10 atoms, 676 k-points): 30 s on 4 vCPUs (AMD EPYC).", "Together these used 10 vCPU-minutes."]}}